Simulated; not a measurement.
{"formula": "SrY2Si3O10", "space_group": "P-1", "property": "point defect", "of": {"defect": "La on Sr's site"}, "method": {"name": "HSE06 supercell at one k-point, with the atoms held where r²SCAN left them after a search in PBEsol, and corrected for its size", "program": "VASP 6.6.1, with our DFT code for the band gap and the permittivities, and pydefect 0.10.1 for the correction"}, "notes": ["Charges from +1 to −1 were calculated, in a supercell of 64 atoms whose images lie 9.5 Å apart. There, at one mean-value k-point, away from Γ, VASP relaxed eleven defect structures with PBEsol, and then, with r²SCAN, the best at each charge that the defect held. A relaxation stops, often at its first step in the second functional, once it is predicted to gain under 4 meV more in the first or 8 meV in the second, and that gain is counted. One that runs out of steps may have up to 50 meV left. The size correction (after Kumagai and Oba) uses a static permittivity of 8.7 to 11.2 by axis.", "Where La has a partly filled d or f shell, its levels are less sure, since its structures and spins come from semilocal functionals, and a hybrid too can misplace such a shell.", "This La has its usual valence at a charge of +1, so at −1 the last electrons may be trapped on the host's atoms beside it. Only the nearest neighbours are listed, so longer bonds may be left out.", "The remaining notes are on the crystal's structure and ground state.", "The gap in r²SCAN is typically 20 to 30% too narrow, by our tests."], "caution": "Some of these results are doubtful; see the notes after them.", "structure": {"cell": {"a": 6.763, "b": 6.901, "c": 9.281, "alpha": 72.31, "beta": 86.39, "gamma": 88.05}, "sites": [["Sr", "2i", 0.0977, 0.4057, 0.3179], ["Y", "2i", 0.3406, 0.237, 0.6903], ["Y", "2i", 0.3609, 0.7458, 0.9927], ["Si", "2i", 0.1651, 0.8583, 0.3319], ["Si", "2i", 0.1726, 0.2272, 0.0412], ["Si", "2i", 0.3791, 0.755, 0.6273], ["O", "2i", 0.0303, 0.2781, 0.618], ["O", "2i", 0.0329, 0.7088, 0.0371], ["O", "2i", 0.1153, 0.0855, 0.2195], ["O", "2i", 0.2397, 0.8859, 0.4883], ["O", "2i", 0.2698, 0.5445, 0.7169], ["O", "2i", 0.3184, 0.3994, 0.0656], ["O", "2i", 0.3226, 0.1029, 0.9546], ["O", "2i", 0.3308, 0.7427, 0.2506], ["O", "2i", 0.3862, 0.8945, 0.7404], ["O", "2i", 0.4116, 0.2929, 0.4482]], "relaxed_in": "r²SCAN", "starting_structure": "a measured one from the Crystallography Open Database"}, "values": {"host_band_gap_eV": 6.82, "stable_charges": null, "transition_levels": [{"charges": "+1/-1", "above_valence_band_eV": null, "below_conduction_band_eV": null}]}, "ground_state": {"method": "r²SCAN", "program": "our DFT code", "energy_above_hull_meV_per_atom": 0, "magnetic_order": "none"}, "notes_on_the_results": {"notes": ["VASP then ran HSE06 on three of the defect's structures and on the perfect cell, with the atoms held. Those are the states that were stable in r²SCAN or might become so, with any other spin that lay lowest in PBEsol but that neither of the two could hold, and the hybrid hasn't tested any other charge. The valence-band top is the perfect cell's highest level, moved by r²SCAN's step from its k-point to the true top, and the gap of 6.8 eV is HSE06's by our DFT code.", "The study in r²SCAN has these doubts. At a charge of 0 the electron settles on La, whose empty 4f levels r²SCAN puts too low, so that charge's energy and levels aren't settled. The hybrid ran only on its structures, so a level beside a charge of 0 isn't settled here either.", "As the Fermi level rises through the gap, the defect's charge seems to go from +1 to −1. (+1/−1) isn't settled: at a charge of 0, the study in r²SCAN, with self-interaction taken out, traps its electron, and the hybrid binds it less than that study does, and by under 0.6 eV if at all, on a structure from that study. Whatever that state's energy, the charges +1 and −1 cross 5.97 eV above the valence-band top and 0.85 eV below the conduction-band bottom, so the donor level is at least that deep. The charge of −1 may not be stable at all, since the state at a charge of 0 may lie lower.", "Counting from the valence-band top, the study from r²SCAN's energies, in the same gap, has (+1/0) at 4.83 eV. That study's energy at a charge of 0 isn't plain r²SCAN's, whose self-interaction tends to spread a carrier. The trapped electron's energy is taken from its orbital, as calculated in the same structure without that carrier. Not all of that study's levels are settled.", "At a charge of +1, it has 8 O at 2.42 to 2.71 Å, where Sr had 8 O at 2.49 to 2.85 Å. At a charge of −1, it has 7 O at 2.35 to 2.71 Å, where Sr had 8 O at 2.49 to 2.85 Å (of which 1 O is now 2.98 Å away), and lies 0.4 Å off the site, and 2 O atoms have moved 0.9 Å off their sites.", "With self-interaction taken out, the study in r²SCAN traps an electron 1.98 eV from the conduction-band bottom, at a charge of 0. Methods can differ by half an eV or more on such a carrier, even on one structure.", "These further numbers aren't settled. A state at a charge of 0 isn't counted, since a carrier is bound less than in r²SCAN with its self-interaction taken out. If it is counted, then by HSE06's own states, at +1, 0 and −1, the metastable (+1/0) lies 0.32 eV below the conduction-band bottom.", "No starting structure put a second electron into the first one's distortion, so a state with two may lie lower than any here, which would deepen its level or add one.", "HSE06 often makes so wide a gap too narrow, by a few tenths of an eV or, in the widest, by over 2 eV, so levels may lie further from one edge or both than is given, and one just inside the true gap may be missed."], "on_the_method": {"known_error": "Twenty donors' levels were 0.13 eV from measured ones on average, but the eight deeper than 0.1 eV were 0.3 off and the worst 1.2."}}, "run_times": {"this_property": ["Our DFT code, r²SCAN single point (32 atoms, 24 k-points): 6 s on 16 vCPUs (AMD EPYC).", "Our DFT code, HSE06 single point with band energies (32 atoms, 18 k-points, bands at 1 k-point): 2.8 min on 16 vCPUs (AMD EPYC).", "Our DFT code, r²SCAN single point with band energies (32 atoms, 54 k-points, bands at 4 k-points): 13 s on 16 vCPUs (Intel Xeon).", "Our DFT code, r²SCAN DFPT Γ-point phonons, permittivity and Born charges with their ground state (32 atoms, 24 k-points, further k-points of its own for the field's response): 86 s on 16 vCPUs (AMD EPYC).", "pydefect, finite-size charge corrections, 18 runs: 2 to 4 s each on 4 vCPUs, summing to 44 s.", "Its runs, timed or not, include those on the perfect crystal, and the semilocal search for the defect's structures."]}}